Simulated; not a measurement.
{"formula": "Ba6PSe2Br3", "space_group": "C2/m", "property": "orbital make-up of the electronic states", "method": {"name": "r²SCAN+rVV10, with Löwdin's projections of the states", "program": "our DFT code", "known_error": "In our tests on 61 crystals, our DFT code and VASP agreed within 0.05 eV on a centre and 1 point on a share nine times in ten, but another choice of orbitals often changes a share by 10 to 60% of itself, and typically moves a centre by 0.1 eV, or by 0.3 for an early metal's d and 0.7 for a metal's p."}, "notes": ["Our DFT code projects the states on free atoms' orbitals, made orthogonal by Löwdin's method, and our own script averages over energy, so counts and shares are approximate.", "A shell's centre is the mean energy of the middle 80% of its filled states, over all its element's atoms, and its marks are the means around their 10% and 90% points. Its count includes its share of the bonds, so a formally empty shell has one too.", "Energies are from the Fermi level, and states are counted down to −17 eV. A shell may have gaps between its marks, so its centre is a mean and needn't be a level. Weight in a distant band can pull a mark far out, and the centre too.", "Densities of states are of both spins, and are converged to about 5%, except beside narrow peaks and in dips. Those at the Fermi level are averaged over about 0.1 eV, so beside a steep edge they take in its tail.", "The rest of the states lies in shells that aren't named, such as most elements' outer s, or in no orbital, as between the atoms. Most metals' empty p shells aren't projected on, so their neighbours' counts and shares take in part of that weight.", "The empty d shell of Ba is projected on for the shares, and not for the counts.", "The d shell of Ba is wide enough to take in part of the neighbours' states, so its weight at the Fermi level can be too high.", "These states are calculated without spin–orbit coupling, which would split Ba 5p, Br 4p and Se 4p."], "values": {"filled_shells": {"Ba 5p": {"electrons_per_atom": 5.9, "centre_eV": -14.8, "lower_mark_eV": -15.2, "upper_mark_eV": -14.3}, "P 3p": {"electrons_per_atom": 5.0, "centre_eV": -2.32, "lower_mark_eV": -2.9, "upper_mark_eV": -2.3}, "Se 4p": {"electrons_per_atom": 5.4, "centre_eV": -3.88, "lower_mark_eV": -4.2, "upper_mark_eV": -3.7}, "Br 4p": {"electrons_per_atom": 5.8, "centre_eV": -6.2, "lower_mark_eV": -6.4, "upper_mark_eV": -6.0}}, "states_at_the_fermi_level_per_eV_per_atom": 0.34, "mean_states_per_eV_per_atom_in_ranges_from_the_fermi_level": {"−1.5 to 0 eV": 0.11, "−0.3 to 0 eV": 0.3, "0 to 0.3 eV": 0.46, "0 to 1.5 eV": 0.65}, "shares_at_the_fermi_level_percent": {"Ba 5d": 91, "Br 4p": 2, "Se 4p": 1, "P 3p": 1, "the rest": 5}, "states_at_the_fermi_level_per_eV_per_atom_of_its_element": {"Ba 5d": 0.62, "P 3p": 0.04, "Se 4p": 0.027, "Br 4p": 0.027}}, "structure": {"cell": {"a": 8.069, "b": 13.973, "c": 8.07, "beta": 109.44}, "sites": [["Ba", "4i", 0.2482, 0, 0.7709], ["Ba", "8j", 0.2383, 0.1622, 0.2281], ["P", "2a", 0, 0, 0], ["Se", "4g", 0, 0.3336, 0], ["Br", "2d", 0, 0.5, 0.5], ["Br", "4h", 0, 0.1687, 0.5]], "relaxed_in": "r²SCAN+rVV10", "starting_structure": "a calculated one from the Alexandria database"}, "ground_state": {"method": "r²SCAN+rVV10", "program": "our DFT code", "energy_above_hull_meV_per_atom": 0, "magnetic_order": "none"}, "notes_on_the_results": {"notes": ["Within 1.5 eV of the Fermi level the density of states, per eV and atom and averaged over about 0.1 eV, is highest (0.93) at +1.40 eV. Unaveraged, it is under 0.002, as in a gap or a very light band, from about −2.19 to −0.79 eV."]}, "run_times": {"this_property": ["Our DFT code, r²SCAN+rVV10 single point with density of states, 2 runs (12 atoms, 180 k-points, 900-point k-mesh for the density of states): 1.7 to 2.6 min each on 16 vCPUs (Intel Xeon).", "Of these, the runs added for the analysis of the shells (methods run: r²SCAN+rVV10) used 27 vCPU-minutes.", "Of these, the runs added for the analysis of the Fermi level (methods run: r²SCAN+rVV10) used 42 vCPU-minutes.", "A calculation may also rest on runs that weren't added for it."]}}